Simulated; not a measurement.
{"formula": "Li4RhH6", "space_group": "R-3c", "property": "electric field gradients and quadrupole couplings", "method": {"name": "r²SCAN", "program": "dft", "known_error": "In our tests on 74 crystals, 83 quadrupole couplings of various elements lay typically 10% from the measured ones, and within 25% four times in five, though small ones can be far off."}, "notes": ["The gradients are for atoms at rest. Vzz is the tensor's principal value of largest size. A coupling is the size of eQVzz/h, for the isotope's tabulated quadrupole moment Q (Stone, IAEA, INDC(NDS)-0833, 2021). A site's number counts its element's sites in the structure's order.", "Our tests had no ²H."], "caution": "Some of these results are doubtful; see the notes after them.", "structure": {"cell": {"a": 8.118, "c": 9.945}, "sites": [["Li", "6a", 0, 0, 0.25], ["Li", "18e", 0.3792, 0, 0.25], ["Rh", "6b", 0, 0, 0], ["H", "36f", 0.042, 0.1877, 0.3997]], "relaxed_in": "r²SCAN", "starting_structure": "a calculated one from the Alexandria database"}, "values": {"sites": {"Li1": {"Vzz_1e21_V_per_m2": -0.22, "asymmetry": 0.0, "Vzz_axis": "along c", "isotope": "7Li", "quadrupole_coupling_size_MHz": 0.215, "highest_NQR_line_MHz": 0.107}, "Li2": {"Vzz_1e21_V_per_m2": -0.17, "asymmetry": 0.06, "Vzz_axis": "at 24° to the line to its nearest atom, an H", "isotope": "7Li", "quadrupole_coupling_size_MHz": 0.16, "highest_NQR_line_MHz": 0.08}, "Rh": {"Vzz_1e21_V_per_m2": null}, "H": {"Vzz_1e21_V_per_m2": 0.71, "asymmetry": 0.11, "isotope": "2H", "quadrupole_coupling_size_MHz": 0.049, "highest_NQR_line_MHz": 0.038}}}, "ground_state": {"method": "r²SCAN", "program": "dft", "energy_above_hull_meV_per_atom": 36, "magnetic_order": "none"}, "notes_on_the_results": {"notes": ["In 10²¹ V/m², Vzz comes out as −0.06 (asymmetry 0.00) at Rh. That isn't given as a value, since it changes much with the k-points.", "At H, a coarser mesh of k-points may change the gradient by up to a quarter, or by 0.04 × 10²¹ V/m² where it is small.", "The remaining notes are on the crystal's structure and ground state.", "The ground state's Fermi level lies about 1.0 eV above a gap of about 2.9 eV, with 2 electrons between them for every 22 atoms."]}, "run_times": {"this_property": ["r²SCAN single point with electric field gradients, 2 runs (22 atoms): 4 s (500 k-points) and 7 s (1,024 k-points) on 16 vCPUs (Intel Xeon)."]}}